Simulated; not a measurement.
{"formula": "Hf2Co5B4", "space_group": "Fmmm", "property": "Bader charges", "method": {"name": "r²SCAN, with Bader's analysis of the density", "program": "our DFT code", "known_error": "In our tests on over 100 crystals, our DFT code's and VASP's mean charges of an element differed by 0.01 e in the median, and by about 0.3 e at most, in perchlorates, where our DFT code's match a calculation with all the electrons."}, "notes": ["Sites are numbered by element in the order of the structure's list, and are given only where an element's atoms differ by 0.05 e or more.", "A Bader charge is not an oxidation state: in a salt it's usually smaller, and in an alloy it also counts how the atoms share the space.", "Our own script averages the atoms' charges, and gives any maximum of the density on a bond between two like atoms of a non-metal or metalloid to those atoms.", "Electrons between the atoms, as in an electride, count as an atom's unless the density has a maximum there.", "The values leave out spin–orbit coupling.", "The remaining notes are on the crystal's structure and ground state.", "r²SCAN puts the magnetic metals Cr, Fe and Co too low in energy beside many of their compounds, so one that has been made can seem unstable, most of all where that element is among its competing phases.", "r²SCAN can give a metal moments that are too large, or that the real one lacks, and can choose the wrong order."], "values": {"mean_charges_e": {"Hf": 1.81, "Co": -0.35, "B": -0.47}, "charges_of_unlike_sites_e": {"Co1": -0.53, "Co2": -0.13, "Co3": -0.48}, "mean_basin_volumes_Å3": {"Hf": 12.4, "Co": 11.0, "B": 8.3}}, "structure": {"cell": {"a": 4.847, "b": 8.608, "c": 10.845}, "sites": [["Hf", "8i", 0, 0, 0.3579], ["Co", "4a", 0, 0, 0], ["Co", "8e", 0.25, 0.25, 0], ["Co", "8f", 0.25, 0.25, 0.25], ["B", "16m", 0, 0.1423, 0.1381]], "relaxed_in": "r²SCAN", "starting_structure": "a guess, made by putting other elements into a known structure and scaling its cell"}, "ground_state": {"method": "r²SCAN", "program": "our DFT code", "energy_above_hull_meV_per_atom": 111, "magnetic_order": "antiferromagnetic"}, "run_times": {"this_property": ["Our DFT code, r²SCAN single point with Bader charges (22 atoms, 432 k-points, spin-polarised): 73 s on 16 vCPUs (AMD EPYC)."]}}